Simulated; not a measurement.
{"formula": "Mn3Cr9S16", "space_group": "R3m", "property": "magnetic moments under pressure", "method": {"name": "r²SCAN, from cells of slightly less and more volume with the shape and atoms relaxed, at 0 K", "program": "dft", "known_error": "In our tests of r²SCAN on three strongly magnetic metals, the net moment's fall with pressure was within 12% of the measured one in two of them, but three times too small in YFe₂, and in 29 crystals whose d ln m/d ln V was 1 or more, another meta-GGA found no magnetic order in half, and typically differed by a factor of two in the rest."}, "notes": ["r²SCAN can give V, Cr or Mn moments that are too large, or that the real metal lacks, and may then make it far too soft. In one test, on ten metals in which a third or more of the atoms were of those elements and had at least 1 μB, three bulk moduli were 24 to 43% below the measured ones, and the rest within 18%.", "The remaining notes are on the crystal's structure and ground state.", "Without a U, r²SCAN can turn an insulating sulfide or selenide with moments into a metal, as r²SCAN did GaV₄S₈ in our tests, though most such metals had no gap in HSE06 either.", "r²SCAN can give a metal moments that are too large, or that the real one lacks, and can choose the wrong order."], "caution": "Some of these results are doubtful; see the notes after them.", "values": {"log_moment_slope_with_log_volume": 0.3, "hydrostatic_bulk_modulus_GPa": 89.4}, "structure": {"cell": {"a": 7.168, "c": 34.781}, "sites": [["Mn", "3a", 0, 0, 0], ["Mn", "3a", 0, 0, 0.1244], ["Mn", "3a", 0, 0, 0.4998], ["Cr", "3a", 0, 0, 0.3116], ["Cr", "3a", 0, 0, 0.6245], ["Cr", "3a", 0, 0, 0.8125], ["Cr", "9b", 0.1664, 0.8336, 0.3949], ["Cr", "9b", 0.1663, 0.8337, 0.8958], ["S", "3a", 0, 0, 0.1929], ["S", "3a", 0, 0, 0.4312], ["S", "3a", 0, 0, 0.6916], ["S", "3a", 0, 0, 0.932], ["S", "9b", 0.1515, 0.8485, 0.7684], ["S", "9b", 0.1527, 0.8473, 0.2691], ["S", "9b", 0.1812, 0.8188, 0.022], ["S", "9b", 0.1815, 0.8185, 0.5225]], "relaxed_in": "r²SCAN", "starting_structure": "a guess, made by putting other elements into another crystal's structure, and relaxing or resizing it with learned potentials"}, "ground_state": {"method": "r²SCAN", "program": "dft", "energy_above_hull_meV_per_atom": 13, "magnetic_order": "ferrimagnetic", "kind_of_order_is_decided_in_this_method": false}, "notes_on_the_results": {"notes": ["With 2% less and more volume (steps of 0.02 in ln V), and the shape and atoms relaxed, in the same magnetic order, the pressure changes by +1.86 and −1.72 GPa, which is a bulk modulus of 89.4 GPa. Each 1% of volume changes a by 0.33% and c by 0.34%.", "The integral of the spin density's size, which is 1.62 μB per atom, changes by −0.60% when squeezed and by +0.61% when stretched, so d ln m/d ln V is 0.30. The net moment doesn't change.", "Its elastic constants didn't settle whether the structure is mechanically stable, and these results are for it with its symmetry kept.", "The remaining notes are on the crystal's structure and ground state.", "The magnetic order is undecided, since the lowest states are too close to rank with confidence.", "The Cr ions lie on a symmetry axis and, by a rough count from the net moment, may have their d level partly filled, and no run started from a Jahn–Teller distortion that alternates from ion to ion. So r²SCAN could have missed a gap that needs such a distortion, or an order of the orbitals or charges.", "The ground state's Fermi level lies about 0.3 eV below a gap of about 0.6 eV, with 1 hole between them for every 28 atoms."]}, "run_times": {"this_property": ["r²SCAN relaxation in a fixed cell, 5 runs (28 atoms, 196 k-points, spin-polarised): from 1.7 min (3 steps) to 3.0 min (4 steps) on 16 vCPUs (AMD EPYC), summing to 11 min."]}}